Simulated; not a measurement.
{"formula": "La3Ni8Ga", "space_group": "R3m", "property": "electric field gradients and quadrupole couplings", "method": {"name": "r²SCAN", "program": "our DFT code", "known_error": "In our tests on 74 crystals, 83 quadrupole couplings of various elements lay typically 10% from the measured ones, and within 25% four times in five, though small ones can be far off."}, "notes": ["The gradients are for atoms at rest. Vzz is the tensor's principal value of largest size. A coupling is the size of eQVzz/h, for the isotope's tabulated quadrupole moment Q (Stone, IAEA, INDC(NDS)-0833, 2021). A site's number counts its element's sites in the structure's order.", "The gradient at Ni1, Ni2, Ni3 and Ni4 is less sure than the known error says. In our repeats of gradients over 0.3 × 10²¹ V/m² that passed our other checks, our DFT code's and VASP's sizes differed by over a quarter at 17 of 48 sites of Ni and 12 of 44 of Ir, against 4% of all others."], "caution": "Some of these results are doubtful; see the notes after them.", "structure": {"cell": {"a": 5.074, "c": 24.833}, "sites": [["La", "3a", 0, 0, 0], ["La", "3a", 0, 0, 0.1287], ["La", "3a", 0, 0, 0.5171], ["Ni", "3a", 0, 0, 0.3166], ["Ni", "3a", 0, 0, 0.8177], ["Ni", "9b", 0.1681, 0.8319, 0.3985], ["Ni", "9b", 0.1678, 0.8322, 0.9034], ["Ga", "3a", 0, 0, 0.643]], "relaxed_in": "r²SCAN", "starting_structure": "a calculated one from the Alexandria database"}, "values": {"sites": {"La1": {"Vzz_1e21_V_per_m2": 14.9, "asymmetry": 0.0, "isotope": "139La", "quadrupole_coupling_size_MHz": 74.0, "highest_NQR_line_MHz": 15.9}, "La2": {"Vzz_1e21_V_per_m2": 0.27, "asymmetry": 0.0, "isotope": "139La", "quadrupole_coupling_size_MHz": 1.35, "highest_NQR_line_MHz": 0.289}, "La3": {"Vzz_1e21_V_per_m2": -8.91, "asymmetry": 0.0, "isotope": "139La", "quadrupole_coupling_size_MHz": 44.4, "highest_NQR_line_MHz": 9.51}, "Ni1": {"Vzz_1e21_V_per_m2": -2.89, "asymmetry": 0.0, "isotope": "61Ni", "quadrupole_coupling_size_MHz": 11.3, "highest_NQR_line_MHz": 5.66}, "Ni2": {"Vzz_1e21_V_per_m2": -5.05, "asymmetry": 0.0, "isotope": "61Ni", "quadrupole_coupling_size_MHz": 19.8, "highest_NQR_line_MHz": 9.88}, "Ni3": {"Vzz_1e21_V_per_m2": -4.34, "asymmetry": 0.92, "isotope": "61Ni", "quadrupole_coupling_size_MHz": 17.0, "highest_NQR_line_MHz": 9.62}, "Ni4": {"Vzz_1e21_V_per_m2": -5.08, "asymmetry": 0.22, "isotope": "61Ni", "quadrupole_coupling_size_MHz": 19.9, "highest_NQR_line_MHz": 10.0}, "Ga": {"Vzz_1e21_V_per_m2": -2.99, "asymmetry": 0.0, "Vzz_axis": "along c", "isotope": "69Ga", "quadrupole_coupling_size_MHz": 12.4, "highest_NQR_line_MHz": 6.19}}}, "ground_state": {"method": "r²SCAN", "program": "our DFT code", "energy_above_hull_meV_per_atom": 77, "magnetic_order": "none"}, "notes_on_the_results": {"notes": ["By Löwdin's projections, Ga's p orbital along the axis of Vzz holds 0.80 electrons, and the two across it 0.75 each on average. These counts move charge from anions to cations, so they compare only between sites with like neighbours, and to about 0.03 electron. In our tests an imbalance of under 0.2 electron followed the gradient poorly.", "At La1, La2, La3, Ni1, Ni2, Ni3 and Ni4, a coarser mesh of k-points may change the gradient by up to a quarter, or by 0.04 × 10²¹ V/m² where it is small.", "Where the asymmetry is near 1, Vzz's sign and axis say little."]}, "run_times": {"this_property": ["Our DFT code, r²SCAN single point with electric field gradients (12 atoms, 1,323 k-points): 29 s on 16 vCPUs (AMD EPYC).", "Our DFT code, r²SCAN single point with electric field gradients (12 atoms, 500 k-points): 85 s on 4 vCPUs (Intel Xeon).", "Our DFT code, r²SCAN single point (12 atoms, 500 k-points): 75 s on 4 vCPUs (Intel Xeon).", "Together these used 18 vCPU-minutes."]}}